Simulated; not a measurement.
{"formula": "Ga3AsS3", "space_group": "Cm", "property": "band gap under pressure", "method": {"name": "r²SCAN, from cells of slightly less and more volume with the shape and atoms relaxed, at 0 K", "program": "dft", "known_error": "In our tests of r²SCAN on nine mostly stiff crystals without moments, the gap's dE/d ln V was on average 1.0 eV from the measured one and its dE/dP 7 meV per GPa, though a soft crystal's error per GPa can be many times that."}, "notes": ["The remaining notes are on the crystal's structure and ground state.", "The gap in r²SCAN is typically 20 to 30% too narrow, by our tests."], "caution": "Some of these results are doubtful; see the notes after them.", "structure": {"cell": {"a": 12.757, "b": 3.783, "c": 6.638, "beta": 99.28}, "sites": [["Ga", "2a", 0, 0, 0], ["Ga", "2a", 0.2238, 0, 0.7624], ["Ga", "2a", 0.4926, 0, 0.4969], ["As", "2a", 0.418, 0, 0.8096], ["S", "2a", 0.1756, 0, 0.0666], ["S", "2a", 0.6749, 0, 0.5527], ["S", "2a", 0.9311, 0, 0.3077]], "relaxed_in": "r²SCAN", "starting_structure": "a calculated one, made by putting other elements into a structure from the Materials Project or the Crystallography Open Database and relaxing it with the learned potential PET-OMat"}, "values": {"gap_slope_with_pressure_meV_per_GPa": 107, "gap_slope_with_log_volume_eV": -4.73, "least_direct_gap_slope_with_log_volume_eV": null, "hydrostatic_bulk_modulus_GPa": 44.2}, "ground_state": {"method": "r²SCAN", "program": "dft", "energy_above_hull_meV_per_atom": 22, "band_gap_eV": 1.22, "magnetic_order": "none"}, "notes_on_the_results": {"notes": ["With 2% less and more volume (steps of 0.02 in ln V), and the shape and atoms relaxed, the pressure changes by +0.93 and −0.84 GPa, which is a bulk modulus of 44.2 GPa. Each 1% of volume changes a by 0.37%, b by 0.25% and c by 0.34%, and the angles too.", "The r²SCAN gap changes by +95 meV when squeezed and by −94 meV when stretched, so dE/d ln V is −4.73 eV and dE/dP is 107.0 meV per GPa.", "The least direct gap changes by +37 meV when squeezed and by −91 meV when stretched. Those make no single slope. The squeezed side alone gives a dE/d ln V of −1.83 eV and the stretched side −4.53, and neither counts as a result."]}, "run_times": {"this_property": ["r²SCAN relaxation in a fixed cell, 7 runs (7 atoms, 270 k-points): from 14 s (3 steps) to 25 s (5 steps) on 16 vCPUs (AMD EPYC), summing to 2.2 min.", "r²SCAN single point with band energies, 3 runs (7 atoms, bands at 43 k-points): from 12 s (72 k-points) to 14 s (60 k-points) on 4 vCPUs (AMD EPYC), summing to 38 s.", "Together these used 37 vCPU-minutes."]}}